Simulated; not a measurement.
{"formula": "LaPdAl2", "space_group": "Cmcm", "property": "plasma frequency and Fermi velocity", "method": {"name": "r²SCAN", "program": "The DFT code and BoltzTraP2 26.3.1", "known_error": "In our tests on 28 metals, its plasma frequencies missed the measured ones by 13% in the median and were mostly too high, most of all in the magnets Fe and FeSn, at 1.7 and 2.6 times the measured."}, "notes": ["BoltzTraP2 interpolated the bands from 228 irreducible k-points. The sums over the Fermi surface are at 300 K, without spin–orbit coupling. The plasma frequency is Drude's, unscreened. All electrons are taken to have one mean free path λ, which isn't calculated. Correlations that make electrons heavier are left out."], "values": {"plasma_frequency_eV": 3.75, "rms_fermi_velocity_1e5_m_per_s": 4.95, "resistivity_times_mean_free_path_1e-16_ohm_m2": 18.9, "lowest_plasma_frequency_eV": 3.24, "highest_plasma_frequency_eV": 4.36, "resistivity_times_mean_free_path_along_best_axis_1e-16_ohm_m2": 14.3, "resistivity_times_mean_free_path_along_worst_axis_1e-16_ohm_m2": 24.7}, "structure": {"cell": {"a": 4.255, "b": 11.4, "c": 7.091}, "sites": [["La", "4c", 0, 0.0551, 0.25], ["Pd", "4c", 0, 0.7832, 0.25], ["Al", "8f", 0, 0.3299, 0.0579]], "relaxed_in": "r²SCAN", "starting_structure": "a calculated one from the Alexandria database"}, "ground_state": {"method": "r²SCAN", "program": "dft", "energy_above_hull_meV_per_atom": 5, "magnetic_order": "none"}, "notes_on_the_results": {"notes": ["The plasma frequency is 4.36 eV along a, 3.55 along b and 3.24 along c, with a root mean square of 3.75. On their own k-mesh, these sums have 0.47 states per eV and atom at the Fermi level.", "The resistivity times λ is 14.3 × 10⁻¹⁶ Ω m² along a, 20.7 along b and 24.7 along c, with a harmonic mean of 18.9."]}, "run_times": {"this_property": ["r²SCAN single point with band energies (8 atoms, 300 k-points, bands at 99 k-points): 20 s on 4 vCPUs (AMD EPYC).", "r²SCAN single point with band energies, 2 runs (8 atoms, 300 k-points): 10 s (bands at 228 k-points) and 13 s (bands at 320 k-points) on 16 vCPUs (AMD EPYC).", "BoltzTraP2, band interpolation and Boltzmann transport, 2 runs (8 atoms, 6 bands): 3 s (99 irreducible k-points) and 5 s (228 irreducible k-points) on 4 vCPUs (AMD EPYC).", "Together these used 8.0 vCPU-minutes."]}}